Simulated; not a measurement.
{"formula": "C2H9AgN2O2", "space_group": "P2_1/c", "property": "band gap", "method": {"name": "HSE06, without phonons or spin–orbit coupling, but for the values that name the coupling", "program": "dft", "known_error": "In our tests on crystals other than halides to which it gave 4 to 6 eV, HSE06 missed 14 measured band gaps by 0.4 eV on average, nearly always too narrow, and 28 edges of absorption by as much, either way."}, "structure": {"cell": {"a": 8.006, "b": 12.323, "c": 5.849, "beta": 107.82}, "sites": [["Ag", "4e", 0.1232, 0.2308, 0.2672], ["C", "4e", 0.314, 0.5985, 0.3736], ["C", "4e", 0.4434, 0.6497, 0.5914], ["O", "4e", 0.1652, 0.5712, 0.3894], ["O", "4e", 0.3566, 0.5878, 0.1844], ["N", "4e", 0.0289, 0.6257, 0.7832], ["N", "4e", 0.2786, 0.0884, 0.309], ["H", "4e", 0.0465, 0.057, 0.7327], ["H", "4e", 0.0883, 0.6183, 0.6511], ["H", "4e", 0.1265, 0.6212, 0.944], ["H", "4e", 0.2239, 0.0382, 0.1665], ["H", "4e", 0.2862, 0.0435, 0.4591], ["H", "4e", 0.4167, 0.737, 0.5874], ["H", "4e", 0.4059, 0.1008, 0.3103], ["H", "4e", 0.4213, 0.1388, 0.9091], ["H", "4e", 0.4279, 0.6175, 0.7573]], "relaxed_in": "r²SCAN+rVV10", "starting_structure": "a calculated one from the Materials Project"}, "values": {"band_gap_eV": 4.52, "gap_type": "direct", "valence_top_at": "Γ", "conduction_bottom_at": "Γ", "least_direct_gap_eV": 4.52, "band_gap_with_spin_orbit_eV": 4.51}, "ground_state": {"method": "r²SCAN+rVV10", "program": "dft", "energy_above_hull_meV_per_atom": 71, "band_gap_eV": 3.39, "magnetic_order": "none"}, "notes_on_the_results": {"notes": ["The gap with spin–orbit coupling is HSE06's, less the 0.01 eV that the coupling takes from the gap in r²SCAN on this structure."]}, "run_times": {"this_property": ["HSE06 single point with band energies (64 atoms, 12 k-points, bands at 3 k-points): 46 s on 16 vCPUs (Intel Xeon).", "r²SCAN single point, 2 runs (64 atoms): 8 s (20 k-points) and 11 s (90 k-points) on 16 vCPUs.", "r²SCAN single point with band energies, 2 runs (64 atoms, 20 k-points): 10 s (bands at 11 k-points) and 14 s (bands at 55 k-points) on 16 vCPUs.", "r²SCAN+SOC single point with band energies (64 atoms, 20 k-points, with a search for the band edges over many further k-points): 17 s on 16 vCPUs (AMD EPYC).", "Together these used 28 vCPU-minutes.", "Of these, the runs added for a study of the band edges with spin–orbit coupling (methods run: r²SCAN, r²SCAN+SOC) used 16 vCPU-minutes.", "A calculation may also rest on runs that weren't added for it."]}}